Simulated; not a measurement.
{"formula": "RbTbSnBr6", "space_group": "P312", "property": "refractive index and optical absorption", "method": {"name": "r²SCAN+rVV10 by independent particles, moved to HSE06's gap, without excitons, local fields, phonons or spin–orbit coupling", "program": "our DFT code", "known_error": "We have no test with 4f electrons held in the core, and in our tests on 54 other crystals with direct gaps over 1.2 eV, it missed the refractive index measured below the gap by 3% on average."}, "notes": ["The 4f electrons of Tb are held in the core, so every transition from or to them is missing, and the real crystal can absorb light below these onsets.", "The onsets rest on HSE06's gap, which is too narrow in such halides, and leave out excitons, which lower a real edge and so take back part of that error. In our tests on five, that gap lay from 1.5 eV under the measured edge of absorption to 0.3 above it.", "Coordinates of k are in the reciprocal axes of the conventional cell.", "The remaining notes are on the crystal's structure and ground state.", "Tb is calculated as trivalent, with its 4f electrons held in the core, so their moment and levels are left out. Its PAW file is pslibrary's, regenerated with an added f projector that was set by agreement with VASP.", "The gap in r²SCAN+rVV10 is usually too narrow, but the 4f levels that are left out, above all Pr's and Tb's, can really lie inside a wide gap, and make the real one narrower still.", "With spin–orbit coupling a gap in r²SCAN+rVV10 is usually too narrow, so it needn't be nearer the real one than the gap without.", "The ground state's values with spin–orbit coupling are our DFT code's without it, plus the changes that VASP finds in r²SCAN, since our DFT code can't add it with our PAW files that hold 4f electrons in the core."], "caution": "Some of these results are doubtful; see the notes after them.", "values": {"refractive_index_at_long_wavelengths": 1.9, "electronic_permittivity": 3.62, "refractive_index_at_589_nm": 1.98, "refractive_index_at_589_nm_by_polarisation": {"across c": 2.0, "along c": 1.93}, "birefringence_at_long_wavelengths": 0.056, "birefringence_at_589_nm": 0.073, "abbe_number": 17, "onset_of_direct_absorption_at_1_per_μm_eV": 4.21, "onset_above_band_gap_eV": 0.0, "onset_of_direct_absorption_at_10_per_μm_eV": 4.3, "direct_absorption_at_589_nm_per_μm": 0, "efficiency_of_an_ideal_solar_cell_0.5_μm_thick_by_direct_absorption_percent": 0.0}, "structure": {"cell": {"a": 7.535, "c": 6.983}, "sites": [["Rb", "1a", 0, 0, 0], ["Tb", "1d", "1/3", "2/3", 0.5], ["Sn", "1f", "2/3", "1/3", 0.5], ["Br", "6l", 0.0159, 0.3818, 0.265]], "relaxed_in": "r²SCAN+rVV10", "starting_structure": "a calculated one from the Alexandria database"}, "ground_state": {"method": "r²SCAN+rVV10", "program": "our DFT code", "energy_above_hull_meV_per_atom": 39, "magnetic_order_without_4f_moments": "none"}, "notes_on_the_results": {"notes": ["Every transition is moved up by 0.52 eV, which makes the least direct gap 4.21 eV, as in HSE06. That is also its band gap.", "The transition across r²SCAN+rVV10's least direct gap, at a point near k = (0.67, −0.33, 0.22), is allowed: its Kane energy 2|p|²/m is 2.25 eV, as a mean over polarisations (3.4 across c and 0.00 along c).", "Some polarisation reaches 1 per μm at 4.21 eV, and at 4.37 eV all of them do, a spread of 0.16 eV. By axis, it is first reached at 4.21 eV across c and 4.37 eV along c.", "Up to 11 eV, the mean ε₂, smoothed by 0.1 eV, has peaks of 8.3 at 4.6 eV, 5.6 at 6.4 eV and 3.7 at 8.0 eV.", "Spin–orbit coupling, which is left out, narrows the least direct gap by an estimated 0.23 eV, and may move the onsets by as much.", "The remaining notes are on the crystal's structure and ground state.", "The ground state's band edges weren't searched for again with spin–orbit coupling, so its gap with that may be too wide."]}, "run_times": {"this_property": ["Our DFT code, HSE06 single point with band energies (9 atoms, 3×3×3 k-mesh, bands at 5 k-points): 76 s on 16 vCPUs (Intel Xeon).", "Our DFT code, r²SCAN+rVV10 single point with independent-particle optics (9 atoms, 4×4×4 k-mesh, 101 bands, k·p interpolation between the k-points): 54 s on 4 vCPUs (Intel Xeon).", "Our DFT code, r²SCAN+rVV10 single point with independent-particle optics (9 atoms, 4×4×4 k-mesh, 1 k-point for the optics, 32 empty bands): 54 s on 4 vCPUs (Intel Xeon).", "Together these used 27 vCPU-minutes."]}}